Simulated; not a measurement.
{"formula": "TiTa4Mn5", "space_group": "P4/mmm", "property": "magnetic ground state among collinear orders", "method": {"name": "r²SCAN", "program": "dft", "known_error": "On metals of V to Ni other than oxides and halides in our tests, it told rightly whether a magnet has a net moment or is an antiferromagnet in 82 of 96, made strong magnets' net moments 14% too large on average, and gave moments to 13 of 22 that have no magnetic order. Its competing phases and elements may have used any of our builds. Put on one zero, their energies agreed within 0.13 meV per atom in nine of ten, but about one magnetic run in fifty ended in another state."}, "notes": ["The moments are spins alone, and a site's is that within a sphere whose radius is about 0.4 of its atom's shortest bond.", "A label such as Ta1 counts that element's sites, in the structure's order.", "The values with spin–orbit coupling rest on a further run, with no atom moved and the spins started along c. All the others leave it out.", "Moments that are too large can reverse the polarisation's sign, as they do in iron.", "In our tests r²SCAN made most magnetic metals' net moments too large, a few by over half. A weak moment can be several times too large, and even a large one may not be real."], "caution": "Some of these results are doubtful; see the notes after them.", "structure": {"cell": {"a": 3.032, "c": 15.131}, "sites": [["Ti", "1a", 0, 0, 0], ["Ta", "2g", 0, 0, 0.1964], ["Ta", "2g", 0, 0, 0.3989], ["Mn", "1d", 0.5, 0.5, 0.5], ["Mn", "2h", 0.5, 0.5, 0.0993], ["Mn", "2h", 0.5, 0.5, 0.2995]], "relaxed_in": "r²SCAN", "starting_structure": "a calculated one from the Open Quantum Materials Database"}, "values": {"magnetic_order": "ferrimagnetic", "kind_of_order_is_decided_in_this_method": false, "net_moment_μB_per_formula_unit": 0.28, "magnetisation_T": 0.023, "site_moments_μB": {"Ti": -0.15, "Ta1": -0.06, "Mn2": 0.28, "Mn3": 0.06}, "spin_polarisation_at_fermi_level_percent": -47, "with_spin_orbit": {"sizes_of_spin_moments_μB": {"Mn": {"from": 0.02, "to": 0.27}}, "net_spin_moment_μB_per_formula_unit": 0.27}, "without_it_on_the_same_k_points": {"sizes_of_spin_moments_μB": {"Mn": 0.0}, "net_spin_moment_μB_per_formula_unit": 0.0}, "list_of_orders": [{"order": "the ground state's order (spins opposed in all of the Mn2–Ti pairs at 2.62 Å and none of the Mn2–Mn2 pairs at 12.13 Å)", "energy_meV_per_magnetic_atom": -3.0}, {"order": "spins opposed in all of the Mn2–Ti pairs at 2.62 Å and all of the Mn2–Mn2 pairs at 12.13 Å", "energy_meV_per_magnetic_atom": -1.9}, {"order": "no moments", "energy_meV_per_magnetic_atom": 0}]}, "ground_state": {"method": "r²SCAN", "program": "dft", "energy_above_hull_meV_per_atom": 11}, "notes_on_the_results": {"notes": ["By their coarse meshes of k-points, the list's energies can be several meV off.", "The polarisation is averaged over about 0.1 eV, and is negative since it favours the minority spin.", "The magnetic order is undecided, since the lowest states are too close to rank with confidence. The values are for one of them. Spins are opposed in all of the Mn2–Ti pairs at 2.62 Å and in none of the Mn2–Mn2 pairs at 3.00 Å. DFT often gives a metal weak moments that the real one lacks, so this one's may not be real.", "This is the lowest state found from 20 collinear starts. The list's distances and energies, per magnetic atom, are from rougher runs with fewer k-points, on the structure relaxed from parallel spins. With the two compared states relaxed and with the full k-points, the best other state whose large spins aren't parallel (spins opposed in all of the Mn2–Ti pairs at 2.62 Å and all of Mn2–Mn2 at 12.13 Å) lies 0.3 meV per magnetic atom higher. The atoms that count as magnetic here are all of the Ti and 2/5 of the Mn."]}}